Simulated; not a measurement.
{"formula": "Sr2Pb2EuCu3O8", "space_group": "P4/mmm", "property": "band gap", "method": {"name": "HSE06, without phonons or spin–orbit coupling", "program": "dft", "known_error": "In our tests on 44 magnetic insulators of 3d metals, HSE06 missed the measured gap, mostly an edge of absorption, by 0.7 eV on average, and was usually too wide."}, "notes": ["Whether the gap is direct is judged in the zone of the magnetic cell, which is twice as large as the crystal's primitive cell and folds its bands.", "Spin–orbit coupling, which is left out, splits a partly filled f shell, and may change this gap markedly.", "The remaining notes are on the crystal's structure and ground state.", "r²SCAN puts Eu's filled 4f levels too high, which narrows the gap of a compound of divalent Eu or closes it, and its volume can be 5% too small. It also binds trivalent Eu too weakly, by about 0.6 eV for each Eu atom beyond its usual error, in our test against measurement. r²SCAN binds monovalent Cu in oxides too weakly against divalent Cu and the metal, by about 0.1 eV for each Cu atom in our test against measurement. So it makes Cu₂O unstable against CuO and Cu, though the real one is stable.", "r²SCAN can choose the wrong magnetic order, or give one to a crystal that really has none."], "caution": "The crystal's structure or ground state is in some doubt; see the notes after the results.", "structure": {"cell": {"a": 3.817, "c": 15.843}, "sites": [["Sr", "2g", 0, 0, 0.2215], ["Pb", "2h", 0.5, 0.5, 0.3875], ["Eu", "1a", 0, 0, 0], ["Cu", "1b", 0, 0, 0.5], ["Cu", "2h", 0.5, 0.5, 0.1065], ["O", "2g", 0, 0, 0.3838], ["O", "2h", 0.5, 0.5, 0.2516], ["O", "4i", 0, 0.5, 0.0957]], "relaxed_in": "r²SCAN", "starting_structure": "a calculated one from the Materials Project"}, "values": {"band_gap_eV": 1.96, "gap_type": "direct", "least_direct_gap_eV": 1.96, "band_gap_with_spin_orbit_eV": null}, "ground_state": {"method": "r²SCAN", "program": "dft", "energy_above_hull_meV_per_atom": 7, "band_gap_eV": 0.08, "band_gap_with_spin_orbit_eV": 0.09, "magnetic_order": "antiferromagnetic"}, "notes_on_the_results": {"notes": ["HSE06 with spin–orbit coupling isn't set up here for magnets. The change that the coupling makes in r²SCAN would leave a gap of 1.97 eV, but what it does to this partly filled shell there needn't hold in HSE06.", "The remaining notes are on the crystal's structure and ground state.", "Its Eu has a moment of about 6 μB, which marks it as trivalent, or nearly so. The real trivalent ion has no moment in its ground state, since its orbital moment, which is left out here, cancels its spin. r²SCAN also puts its one empty majority-spin 4f level at or just above the Fermi level, which closes any real gap or makes it far too narrow.", "The ground state's band edges weren't searched for again with spin–orbit coupling, so its gap with that may be too wide."]}, "run_times": {"this_property": ["HSE06 single point with band energies (32 atoms, 16 k-points, bands at 4 k-points, spin-polarised): 2.4 min on 16 vCPUs (AMD EPYC)."]}}